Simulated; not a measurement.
{"formula": "SrAuZn2Ge", "space_group": "I4mm", "property": "Mössbauer parameters", "of": {"nucleus": "197Au"}, "method": {"name": "r²SCAN", "program": "dft", "known_error": "Those of linear gold(I) were 11 to 38% too small, and those of square-planar gold(III) up to 1.9 mm/s off, most of all where the measured one is near zero."}, "notes": ["Spin–orbit coupling is left out, which can move the gradients at and beside Au. In our tests it moved some heavy elements' by next to nothing, and Bi's in Bi₂Se₃ by over half.", "The line was fitted to shifts from −1.47 to +2.45 mm/s, so one outside that range may be further off."], "values": {"sites": {"Au": {"isomer_shift_mm_per_s": null, "quadrupole_splitting_mm_per_s": -1.37, "Vzz_1e21_V_per_m2": -12.9, "asymmetry": 0, "Vzz_axis": "along c (towards a neighbouring Ge)"}}}, "structure": {"cell": {"a": 4.302, "c": 11.071}, "sites": [["Sr", "2a", 0, 0, 0], ["Au", "2a", 0, 0, 0.381], ["Zn", "4b", 0, 0.5, 0.2439], ["Ge", "2a", 0, 0, 0.6169]], "relaxed_in": "r²SCAN", "starting_structure": "a calculated one from the Open Quantum Materials Database"}, "ground_state": {"method": "r²SCAN", "program": "dft", "energy_above_hull_meV_per_atom": 0, "magnetic_order": "none"}, "notes_on_the_results": {"notes": ["The parameters are for atoms at rest. Velocities are for the γ ray of 77.3 keV. The splitting has the sign of eQVzz, for the ground level's tabulated quadrupole moment Q of +547 mb (Stone, IAEA, INDC(NDS)-0833, 2021).", "At Au the isomer shift comes out as +4.70 mm/s.", "By Löwdin's projections in the DFT code, Au's d orbitals hold 9.70 electrons, and dxy + dx²−y² − (dxz + dyz)/2 − dz² is +0.02, with z along the axis of Vzz. These counts move charge from anions to cations, so they compare only between sites with like neighbours, and to about 0.03 electron. A positive imbalance makes Vzz more positive, but uneven p orbitals, which aren't counted, often outweigh it.", "The isomer shift is against a source in Pt, from the density at the nucleus by a straight line that is fitted to the measured shifts of 12 sites. It misses those by nearly a fifth of their range, so the shift isn't given as a value."]}, "run_times": {"this_property": ["r²SCAN single point with electric field gradients (5 atoms, 4,000 k-points): 78 s on 4 vCPUs (Intel Xeon).", "r²SCAN single point with electric field gradients on a coarser k-mesh as a check (5 atoms, 1,944 k-points): 25 s on 4 vCPUs (Intel Xeon).", "r²SCAN single point (5 atoms, 864 k-points): 18 s on 4 vCPUs (AMD EPYC).", "Together these used 8.1 vCPU-minutes."]}}